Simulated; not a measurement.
{"formula": "CaSc2MgZn4", "space_group": "R-3m", "property": "relaxed structure and formation energy", "method": {"name": "r²SCAN", "program": "our DFT code", "known_error": "On alloys and other crystals with few anions or none in our tests, it missed measured formation enthalpies by 0.05 eV per atom and volumes by 1.5% on average. Its competing phases and elements may have used any of our builds. Put on one zero, their energies agreed within 0.13 meV per atom in nine of ten, but about one magnetic run in fifty ended in another state."}, "notes": ["A learned potential took the relaxation's first steps, and DFT finished it. No distortion of lower symmetry was looked for, except any that an order of spins or orbitals brings, so the crystal may be unstable against one.", "The hull is built from a list of measured and predicted phases of these elements, in the same method. Most of those were relaxed by a learned potential and then loosely by DFT, which in a few left the potential's cell as it was.", "In our tests the cohesive energies of 22 transition metals missed by 0.4 eV per atom on average, and a compound carries its elements' errors in proportion.", "The states at the Fermi level are averaged over about 0.1 eV.", "A label such as Zn1 counts that element's sites, in the structure's order.", "Our list of phases has no other structure of this formula, so none was compared."], "structure": {"cell": {"a": 4.748, "c": 23.782}, "sites": [["Ca", "3a", 0, 0, 0], ["Sc", "6c", 0, 0, 0.2454], ["Mg", "3b", 0, 0, 0.5], ["Zn", "6c", 0, 0, 0.1255], ["Zn", "6c", 0, 0, 0.3818]], "relaxed_in": "r²SCAN", "before_relaxation": {"source": "a calculated one from the Alexandria database", "space_group": "R-3m", "cell": {"a": 4.789, "c": 23.878}, "sites": [["Ca", "3a", 0, 0, 0], ["Sc", "6c", 0, 0, 0.2457], ["Mg", "3b", 0, 0, 0.5], ["Zn", "6c", 0, 0, 0.1259], ["Zn", "6c", 0, 0, 0.3802]]}}, "values": {"formation_energy_eV_per_atom": -0.254, "energy_above_hull_meV_per_atom": 85, "cohesive_energy_eV_per_atom": 2.47, "band_gap_eV": 0.0, "states_at_fermi_level_per_eV_per_atom": 0.51, "unenhanced_sommerfeld_coefficient_mJ_per_K2_per_mol_of_atoms": 1.19, "density_g_per_cm3": 4.46, "volume_Å3_per_atom": 19.35, "magnetic_order": "none", "dimensions_of_bonding": 3, "is_polar": false, "nearest_neighbours_Å": {"Mg–Zn": 2.81, "Sc–Zn": 2.85, "Ca–Zn": 2.97}, "neighbours": {"Ca": "8 Zn (6 at 2.97 and 2 at 2.98 Å) and 6 Sc at 3.45 Å", "Sc": "8 Zn at 2.85 to 3.24 Å, 3 Mg at 3.32 Å and 3 Ca at 3.45 Å", "Mg": "8 Zn (2 at 2.81 and 6 at 2.91 Å) and 6 Sc at 3.32 Å", "Zn1": "4 Sc (1 at 2.85 and 3 at 2.88 Å), 3 Mg at 2.91 Å, 1 Ca at 2.98 Å and 6 Zn (3 at 3.30 and 3 at 3.37 Å)", "Zn2": "1 Mg at 2.81 Å, 4 Sc (3 at 2.90 and 1 at 3.24 Å), 3 Ca at 2.97 Å and 3 Zn at 3.30 Å"}, "lowest_mixture_of_other_formulas": [{"formula": "ScZn2", "space_group": "P6/mmm", "share_of_atoms": 0.375, "formation_energy_eV_per_atom": -0.407, "structure_is_by_analogy": true}, {"formula": "ScZn", "space_group": "Pm-3m", "share_of_atoms": 0.25, "formation_energy_eV_per_atom": -0.407, "structure_is_from": "the Materials Project"}, {"formula": "CaMg2", "space_group": "P6_3/mmc", "share_of_atoms": 0.188, "formation_energy_eV_per_atom": -0.131, "structure_is_from": "the Materials Project"}, {"formula": "CaZn2", "space_group": "Imma", "share_of_atoms": 0.188, "formation_energy_eV_per_atom": -0.318, "structure_is_from": "the Materials Project"}], "energy_above_that_mixture_meV_per_atom": 85}, "repeats": [{"of": "relaxation and ground state", "report": ["VASP relaxed CaSc₂MgZn₄ again in r²SCAN, from our DFT code's structure but with its own starting spins, with VASP's own PAW files and energies of the elements. Our DFT code's values are in brackets.", "It has space group R-3m, with a = 4.752 Å (4.748 Å), c = 23.676 Å (23.782 Å), and no atom shifted by more than 0.029 Å within the cell.", "Formation energy: −0.258 eV per atom (−0.254).", "Volume: 19.29 Å³ per atom (19.35).", "Gap: 0.00 eV (0.00)."], "run_times": {"this_calculation": ["The learned potential PET-OMat, finite-difference Hessian to precondition DFT's relaxation, 2 runs (8 atoms): 10 to 14 s each on 4 vCPUs (Intel Xeon)."]}}], "notes_on_the_results": {"notes": ["The formation energy is relative to fcc Ca, hcp Sc (ferromagnetic in r²SCAN, unlike the real metal; the moments lower that metal by about 40 meV per Sc atom), hcp Mg and hcp Zn.", "No lower state came from starting with parallel or opposed spins."]}, "run_times": {"relaxation_and_ground_state": ["The learned potential PET-MAD, first guess at the structure, which DFT may not use (8 atoms): 15 s on 4 vCPUs (Intel Xeon).", "Our DFT code, r²SCAN single point, 10 runs: from 6 s (8 atoms, 256 k-points, light settings) to 18 s (16 atoms, 121 k-points, spin-polarised, light settings) on 4 vCPUs (Intel Xeon), summing to 2.1 min.", "Our DFT code, r²SCAN single point, 2 runs (16 atoms, 128 k-points, spin-polarised, light settings): 11 to 13 s each on 16 vCPUs (AMD EPYC).", "Our DFT code, r²SCAN relaxation (8 atoms, 256 k-points, 5 steps): 20 s on 4 vCPUs (Intel Xeon).", "Our DFT code, r²SCAN single point with band energies (8 atoms, 338 k-points, bands at 154 k-points): 11 s on 16 vCPUs (AMD EPYC).", "Together these used 20 vCPU-minutes."]}}